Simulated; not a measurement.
{"formula": "Cs2OsBr2Cl4", "space_group": "I4/mmm", "property": "Bader charges", "method": {"name": "r²SCAN+rVV10, with Bader's analysis of the density", "program": "our DFT code", "known_error": "In our tests on over 100 crystals, our DFT code's and VASP's mean charges of an element differed by 0.01 e in the median, and by about 0.3 e at most, in perchlorates, where our DFT code's match a calculation with all the electrons."}, "notes": ["A Bader charge is not an oxidation state: in a salt it's usually smaller, and in an alloy it also counts how the atoms share the space.", "Our own script averages the atoms' charges, and gives any maximum of the density on a bond between two like atoms of a non-metal or metalloid to those atoms.", "The values leave out spin–orbit coupling.", "The remaining notes are on the crystal's structure and ground state.", "Without a U, the gap in r²SCAN+rVV10 of a compound with moments on an open d shell can be several times too narrow.", "The magnetic orders were compared without spin–orbit coupling, which is strong on Os, and can change which is lowest.", "r²SCAN+rVV10 can choose the wrong magnetic order, or give one to a crystal that really has none."], "caution": "The crystal's structure or ground state is in some doubt; see the notes after the results.", "structure": {"cell": {"a": 7.35, "c": 10.105}, "sites": [["Cs", "4d", 0, 0.5, 0.25], ["Os", "2a", 0, 0, 0], ["Br", "4e", 0, 0, 0.2482], ["Cl", "8h", 0.2252, 0.2252, 0]], "relaxed_in": "r²SCAN+rVV10", "starting_structure": "a calculated one, made by putting other elements into a structure from the Materials Project or the Crystallography Open Database and relaxing it with the learned potential PET-OMat"}, "values": {"mean_charges_e": {"Cs": 0.86, "Os": 1.4, "Br": -0.47, "Cl": -0.55}, "mean_basin_volumes_Å3": {"Cs": 35.3, "Os": 14.3, "Br": 34.4, "Cl": 29.6}}, "ground_state": {"method": "r²SCAN+rVV10", "program": "our DFT code", "energy_above_hull_meV_per_atom": 1, "magnetic_order": "antiferromagnetic"}, "notes_on_the_results": {"notes": ["The remaining notes are on the crystal's structure and ground state.", "By the formula's charges, its Os has four 5d electrons, and in an octahedron spin–orbit coupling usually leaves such an ion with no moment (J = 0). So the real crystal may well have no moments on Os, and no order of them. In our tests K₂OsBr₆ and Ba₂YIrO₆ kept their moments even with the coupling, though both are really non-magnetic (Warzanowski et al., doi:10.1103/PhysRevB.108.125120, 2023; and Hammerath et al., arXiv:1707.06027, 2017)."]}, "run_times": {"this_property": ["Our DFT code, r²SCAN+rVV10 single point with Bader charges (18 atoms, 72 k-points, spin-polarised): 32 s on 16 vCPUs (Intel Xeon)."]}}